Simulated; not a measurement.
{"formula": "MgCdTe2", "space_group": "Pmc2_1", "property": "electric field gradients and quadrupole couplings", "method": {"name": "r²SCAN+rVV10", "program": "dft", "known_error": "In our tests on 74 crystals, 83 quadrupole couplings of various elements lay typically 10% from the measured ones, and within 25% four times in five, though small ones can be far off."}, "notes": ["The gradients are for atoms at rest. Vzz is the tensor's principal value of largest size. A coupling is the size of eQVzz/h, for the isotope's tabulated quadrupole moment Q (Stone, IAEA, INDC(NDS)-0833, 2021). A site's number counts its element's sites in the structure's order.", "Spin–orbit coupling is left out, which can move the gradients at and beside Te. In our tests it moved some heavy elements' by next to nothing, and Bi's in Bi₂Se₃ by over half.", "The remaining notes are on the crystal's structure and ground state.", "The gap in r²SCAN+rVV10 is typically 20 to 30% too narrow, by our tests.", "With spin–orbit coupling a gap in r²SCAN+rVV10 is usually too narrow, so it needn't be nearer the real one than the gap without."], "caution": "Some of these results are doubtful; see the notes after them.", "values": {"sites": {"Mg": {"Vzz_1e21_V_per_m2": 0.078, "asymmetry": 0.83, "Vzz_axis": "at 51° to its shortest bond (to Te)", "isotope": "25Mg", "quadrupole_coupling_size_MHz": 0.375, "highest_NQR_line_MHz": 0.102}, "Cd": {"Vzz_1e21_V_per_m2": -0.3, "asymmetry": 0.87}, "Te1": {"Vzz_1e21_V_per_m2": -9.62, "asymmetry": 0.87}, "Te2": {"Vzz_1e21_V_per_m2": -9.84, "asymmetry": 0.97}}}, "structure": {"cell": {"a": 4.588, "b": 7.908, "c": 7.498}, "sites": [["Mg", "2a", 0, 0.1665, 0], ["Cd", "2b", 0.5, 0.3332, 0.4986], ["Te", "2a", 0, 0.1639, 0.6283], ["Te", "2b", 0.5, 0.3293, 0.1211]], "relaxed_in": "r²SCAN+rVV10", "starting_structure": "a calculated one from the Alexandria database"}, "ground_state": {"method": "r²SCAN+rVV10", "program": "dft", "energy_above_hull_meV_per_atom": 4, "magnetic_order": "none"}, "notes_on_the_results": {"notes": ["Where the asymmetry is near 1, Vzz's sign and axis say little."]}, "run_times": {"this_property": ["r²SCAN+rVV10 single point with electric field gradients (8 atoms, 144 k-points): 28 s on 4 vCPUs (AMD EPYC)."]}}